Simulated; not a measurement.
{"series": "the Al 2p line of Al that is bonded to eight Ti and one Hf at an interface, from that of the Ti3AlC electrode there, by the stack", "what_changes": "the stack, and the atom's own place and strain", "about": "These values are gathered from the members' own records, and the series may have further members that aren't given here. A pair of members is compared in the methods that have both. The methods disagree on it if two put it in opposite orders, each by more than any stated margin, and it's otherwise too close to tell if one is within that margin. Signs are counted likewise. A percentage is null where the mean size is within the margin. Agreement between methods doesn't show that they're right.", "quantities": [{"quantity": "its shift, in eV", "methods_and_checks": ["XPS binding energies by ΔSCF in VASP 6.6.1, with plane waves to 420 eV and PAW potentials, in the meta-GGA r²SCAN, the meta-GGA LAK and the GGA PBEsol, each self-consistent. A binding energy is the total energy with one core electron taken from one atom, less the ground state's, with the atoms held. The valence electrons relax about the hole. The hole is spherical and has no spin, and the other core electrons are frozen, so there are no multiplets, spin–orbit splittings, satellites or widths. The structures were relaxed beforehand in our DFT code's r²SCAN. The runs have the one k-point (¼, ¼, 0), 0.2 eV of Gaussian smearing and no spin. The electron goes to the Fermi level, so the cell stays neutral. The hole's periodic images are removed by this study's own model of a Gaussian charge between grounded plates, with the oxide's calculated optical permittivity. The metal's electrons screen the hole, partly on its own atom, whose gain is counted in the bands within about 1 eV of the Fermi level. Holes are made only in the metal and within about 5.5 Å of it, since in so small a cell a further one and its images can pull the oxide's conduction band down to the Fermi level. Each binding energy is calculated as a difference from the same line in a gas, and put on an absolute scale by the measured Al 2p at 79.33 eV in Al(C₅H₇O₂)₃ (as given in Schaaf, Lawrence Berkeley Laboratory preprint LBL-4176, 1975, on an old scale that is probably about 0.2 eV low). A shift uses no measured value. Against measurements, this study's HSE06 values (r²SCAN's at metals) were off on average by 0.32 eV (28.4%) in 55 shifts of atoms at interfaces or defects (with the right sign in 50 of the 51 of 0.3 eV or more), 0.33 eV (12.1%) in 16 shifts between layers (with the right sign in 16 of the 16 of 0.3 eV or more) and 0.42 eV (42% of a typical shift of 1 eV) in 38 lines counted from another element's or from a metal's Fermi level. Our marks are 25% with nine right signs in ten for each of the first two groups, and 0.5 eV for the third. By those, the first misses. Without GeO₂'s values, whose miss led us to change Ge's PAW file, the first group was 0.29 eV (26.6%) off, and the first misses. 49 more measured values have no calculated one. A measured peak's assignment to a bonding is itself often inferred, and some were measured on another shell, as Ga's and Ge's 3d. As a test of the frozen core, HSE06's shifts between gas molecules were set against all-electron ΔSCF in PySCF: Al 2p was, on average over 2 shifts, 0.15 eV (12%) off. Each value is one atom's, in one small model, and atoms of one bonding differ by a few tenths of an eV in a glass. The core is frozen but for the hole."], "members": [{"member": "Al16 in a stack of monoclinic HfO₂(001) between Ti₃AlC(001) electrodes, in the electrode's outer plane at interface 2", "r²SCAN": -0.03, "LAK": -0.04, "PBEsol": 0.02}, {"member": "Al9 in a stack of amorphous HfO₂ between Ti₃AlC(001) electrodes, in the electrode's outer plane at interface 2", "r²SCAN": -0.37, "LAK": -0.41, "PBEsol": -0.31}, {"member": "Al9 in a stack of monoclinic HfO₂(001) between Ti₃AlC(001) electrodes, in the electrode's outer plane at interface 2", "r²SCAN": -0.52, "LAK": -0.56, "PBEsol": -0.46}], "agreement": {"margin": 0.1, "all methods": {"on_each_member's_sign": {"agree": 2, "disagree": 0, "too_close_to_tell": 1}, "on_each_pair's_order": {"agree": 3, "disagree": 0}}, "LAK against r²SCAN": {"on_each_member's_sign": {"agree": 2, "disagree": 0, "too_close_to_tell": 1}, "on_each_pair's_order": {"agree": 3, "disagree": 0}, "mean_difference": -0.03, "mean_absolute_difference_as_percent_of_the_mean_size": 9.8, "mean_absolute_difference_in_changes_between_members_as_percent_of_their_mean_size": 6.1}, "PBEsol against r²SCAN": {"on_each_member's_sign": {"agree": 2, "disagree": 0, "too_close_to_tell": 1}, "on_each_pair's_order": {"agree": 3, "disagree": 0}, "mean_difference": 0.0567, "mean_absolute_difference_as_percent_of_the_mean_size": 18.5, "mean_absolute_difference_in_changes_between_members_as_percent_of_their_mean_size": 2.0}}}]}